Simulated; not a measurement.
{"formula": "Bi6MnSe10", "space_group": "R-3m", "property": "lattice thermal conductivity", "of": {"temperature_K": 300}, "method": {"name": "the phonons' Boltzmann equation with three-phonon, four-phonon and isotope scattering but none by spins, and wave-like tunnelling between branches, on forces from r²SCAN+rVV10", "program": "The DFT code, phono3py 4.13 and FourPhonon 1.3, with our own scripts for the force constants", "known_error": "In our test of r²SCAN+rVV10 near 300 K on 14 crystals of layers or chains, and none of molecules, it was typically a factor of 1.4 from the measured value, and mostly too high. None of those was a metal or a magnet, or held hydrogen."}, "notes": ["The crystal is taken as perfectly ordered, and any mixing of its elements on one kind of site, as in a solid solution, would usually lower the conductivity, and greatly if their masses differ widely.", "The conductivity is a mean over directions, for the perfect lattice as it is at 0 K, whether or not that survives to this temperature.", "The forces are those of the ferromagnetic state that was calculated, at 0 K. Heat that the spins carry is left out, and so is their scattering of phonons. That scattering would lower the lattice's part, above all where the spins are disordered. In our test at 300 K, MnF₂, MnO and MnTe, and NiO and Fe₂O₃ with a U, came out at 0.7 to 1.4 times their measured conductivities, but Cr₂O₃ at 3.4 times.", "The strongest bonds set the cubic forces' share, which says little of a loosely held atom.", "The carriers' medians are weighted by the heat that each mode carries, and that of the free path needn't be the product of the other two. These medians follow whichever modes still carry the heat, so more scattering can raise them.", "Branches are counted from the lowest at each wavevector.", "The phonons' mesh has 441 wavevectors, and a listed mode's share of the heat is that of all its equivalent wavevectors together. The modes nearest Γ also stand for the longer waves that the mesh misses, so their shares, and those of the lowest frequencies, depend on the mesh.", "Tunnelling between branches is in the conductivity, and is left out of the shares of the heat and of the medians.", "An element's sites are numbered in the order in which the structure lists them.", "The heat capacity and the diffusivity too are the vibrations' alone.", "Wavevectors q are in the reciprocal axes of the conventional cell.", "The vibrations are calculated without spin–orbit coupling, which can shift them with such heavy atoms.", "The remaining notes are on the crystal's structure and ground state.", "The ground state leaves out spin–orbit coupling, which may narrow or close its gap.", "Without spin–orbit coupling, the gap in r²SCAN+rVV10 of a compound of Pb, Bi or Po can be far wider than the real one, as it is in PbTe and Bi₂Te₃.", "r²SCAN+rVV10 can choose the wrong magnetic order, or give one to a crystal that really has none."], "caution": "Some of these results are doubtful; see the notes after them.", "structure": {"cell": {"a": 4.109, "c": 97.428}, "sites": [["Bi", "6c", 0, 0, 0.2372], ["Bi", "6c", 0, 0, 0.2983], ["Bi", "6c", 0, 0, 0.4694], ["Mn", "3a", 0, 0, 0], ["Se", "6c", 0, 0, 0.051], ["Se", "6c", 0, 0, 0.1161], ["Se", "6c", 0, 0, 0.1811], ["Se", "6c", 0, 0, 0.3478], ["Se", "6c", 0, 0, 0.4133]], "relaxed_in": "r²SCAN+rVV10", "starting_structure": "a guess, made by putting other elements into another crystal's structure, and relaxing or resizing it with learned potentials"}, "values": {"conductivity_W_per_m_K": 1.6, "conductivity_by_axis_W_per_m_K": null, "isotopically_pure_conductivity_W_per_m_K": 1.7, "conductivity_in_100_nm_grains_W_per_m_K": 1.3, "frequency_below_which_heat_is_carried_in_100_nm_grains_cm-1": {"50%": 40, "90%": 123}, "percent_of_heat_by_the_lowest_three_branches_in_100_nm_grains": 31, "lattice_thermal_diffusivity_mm2_per_s": 1.1, "isochoric_heat_capacity_MJ_per_m3_K": 1.45, "heat_carriers": {"median_free_path_nm": 18, "median_speed_km_per_s": 1.4, "median_lifetime_ps": 11, "percent_of_heat_capacity_that_carries_half_the_heat": 2.2}, "frequency_below_which_heat_is_carried_cm-1": {"50%": 38, "90%": 112}, "percent_of_heat_by_frequency_cm-1": {"0 to 20": 14, "20 to 40": 42, "40 to 60": 21, "60 to 80": 8, "80 to 100": 3, "100 to 120": 4, "120 to 140": 2, "140 to 160": 5, "over 160": 2}, "percent_of_heat_by_branch": {"1": 13, "2": 9, "3": 13, "4": 6, "5": 6, "6": 4, "7 to 51": 48}, "modes_that_carry_the_most_heat": [{"branch": 3, "at": "q = (0, 0, 1/3)", "equivalent_wavevectors": 2, "frequency_cm-1": 3, "speed_km_per_s": 2.3, "lifetime_ps": 1800, "percent_of_heat": 3.2}, {"branch": 1, "at": "q = (0, 1/7, 1)", "equivalent_wavevectors": 6, "frequency_cm-1": 21, "speed_km_per_s": 1.6, "lifetime_ps": 24, "percent_of_heat": 1.4}, {"branch": 1, "at": "q = (0, 1/7, 2/3)", "equivalent_wavevectors": 6, "frequency_cm-1": 21, "speed_km_per_s": 1.6, "lifetime_ps": 24, "percent_of_heat": 1.3}, {"branch": 1, "at": "q = (0, 1/7, 4/3)", "equivalent_wavevectors": 6, "frequency_cm-1": 21, "speed_km_per_s": 1.6, "lifetime_ps": 26, "percent_of_heat": 1.3}, {"branch": 3, "at": "q = (0, 0, 2/3)", "equivalent_wavevectors": 2, "frequency_cm-1": 5, "speed_km_per_s": 2.3, "lifetime_ps": 700, "percent_of_heat": 1.2}, {"branch": 8, "at": "q = (0, 0, 2/3)", "equivalent_wavevectors": 2, "frequency_cm-1": 17, "speed_km_per_s": 1.8, "lifetime_ps": 76, "percent_of_heat": 1.1}, {"branch": 1, "at": "q = (0, 1/7, 1/3)", "equivalent_wavevectors": 6, "frequency_cm-1": 21, "speed_km_per_s": 1.3, "lifetime_ps": 28, "percent_of_heat": 1.1}, {"branch": 3, "at": "q = (1/7, 0, 0)", "equivalent_wavevectors": 6, "frequency_cm-1": 23, "speed_km_per_s": 1.7, "lifetime_ps": 16, "percent_of_heat": 1.1}], "heat_capacity_weighted_anharmonic_linewidth_percent_of_frequency": 3.6, "cubic_forces_at_classical_thermal_displacements_percent_of_harmonic": 20, "four_phonon_percent_of_heat_carrying_phonons_scattering": 8, "tunnelling_percent_of_conductivity": 17}, "ground_state": {"method": "r²SCAN+rVV10", "program": "dft", "energy_above_hull_meV_per_atom": 8, "magnetic_order": "ferromagnetic", "kind_of_order_is_decided_in_this_method": false}, "notes_on_the_results": {"notes": ["The force constants were fitted to the forces in 82 randomly displaced supercells, without the long-range forces of Born charges, which couldn't be calculated.", "The values by direction aren't settled, since the mesh of phonons is too coarse for them.", "The conductivity would be 8% higher without four-phonon scattering, and 1% lower in the relaxation-time approximation.", "Our own correction for the longest sound waves, which phono3py's mesh samples poorly, has taken 31% off the conductivity.", "The grains' walls are taken to scatter every phonon. The conductivity in grains includes 0.23 W/(m K) of tunnelling, which was calculated again with the walls' scattering added to the modes' widths.", "Tunnelling isn't calculated again for the mean values without four-phonon scattering and with one isotope of each element, but is held at 0.28 W/(m K).", "By the fitted force constants, the lowest optical mode at Γ is 13 cm⁻¹, moving the atoms mostly perpendicular to c, with 62% of its kinetic energy on Bi (36% on Bi2 and 15% on Bi3) and 34% on Se (11% on Se1 and 11% on Se4); and the lowest mode of the waves that double the cell, at q = (0, 0, 3/2), is 8 cm⁻¹, moving the atoms mostly perpendicular to c, with 58% of its kinetic energy on Bi (39% on Bi2 and 11% on Bi1) and 37% on Se (14% on Se1 and 14% on Se4). Under 40 cm⁻¹ the fit can be off by tens of cm⁻¹, and can hide a weak instability. A mode can be low because its atoms are heavy, so these shares needn't show which atom is held most loosely.", "A separate calculation of its harmonic spectrum, by frozen waves, found no imaginary mode at its own wavevectors.", "The remaining notes are on the crystal's structure and ground state.", "The magnetic order is undecided, since the lowest states are too close to rank with confidence.", "A further run with spin–orbit coupling ended with markedly other moments than the ground state's, which may or may not be the coupling's doing."]}, "run_times": {"this_property": ["Drawing of randomly displaced supercells: 2 s on 4 vCPUs (AMD EPYC).", "r²SCAN+rVV10 single point, 86 runs (spin-polarised): from 30 s (51 atoms, 8 k-points) to 2.3 min (85 atoms, 12 k-points) on 16 vCPUs, summing to 89 min.", "PBEsol+U single point, 4 runs (17 atoms, spin-polarised): from 9 s (25 k-points, light settings) to 22 s (49 k-points) on 4 vCPUs (AMD EPYC), summing to 60 s.", "PBEsol+U single point (17 atoms, 200 k-points, spin-polarised): 30 s on 16 vCPUs (AMD EPYC).", "PBEsol+U search for the lowest filling of the orbitals, 2 runs (17 atoms, 16 k-points, spin-polarised, light settings): 25 to 47 s each on 4 vCPUs (AMD EPYC).", "PBEsol+U relaxation, 2 runs (17 atoms, spin-polarised): 19 s (49 k-points, 7 steps) and 31 s (100 k-points, 5 steps) on 16 vCPUs (AMD EPYC).", "PBEsol+U single point with band energies, 2 runs (17 atoms, 100 k-points, spin-polarised): 14 s (bands at 10 k-points) and 29 s (bands at 58 k-points) on 16 vCPUs (AMD EPYC).", "PBEsol+U single point with band energies (17 atoms, 100 k-points, bands at 5 k-points, spin-polarised): 30 s on 4 vCPUs (AMD EPYC).", "phono3py and FourPhonon, phonon Boltzmann transport with three-phonon scattering and randomly sampled four-phonon processes, after a fit of force constants to given forces (17 atoms, 441 three-phonon q-points): 5.7 min on 16 vCPUs (AMD EPYC).", "Together these used 26 vCPU-hours."]}}